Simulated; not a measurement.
{"formula": "Sc4Ga2S", "space_group": "C2/m", "property": "plasma frequency and Fermi velocity", "method": {"name": "r²SCAN", "program": "The DFT code and BoltzTraP2 26.3.1", "known_error": "In our tests on 28 metals, its plasma frequencies missed the measured ones by 13% in the median and were mostly too high, most of all in the magnets Fe and FeSn, at 1.7 and 2.6 times the measured."}, "notes": ["BoltzTraP2 interpolated the bands from 1130 irreducible k-points. The sums over the Fermi surface are at 300 K, without spin–orbit coupling. The plasma frequency is Drude's, unscreened. All electrons are taken to have one mean free path λ, which isn't calculated. Correlations that make electrons heavier are left out."], "structure": {"cell": {"a": 11.057, "b": 3.834, "c": 7.894, "beta": 123.67}, "sites": [["Sc", "4i", 0.0911, 0, 0.3725], ["Sc", "4i", 0.3268, 0, 0.9195], ["Ga", "4i", 0.3743, 0, 0.3349], ["S", "2a", 0, 0, 0]], "relaxed_in": "r²SCAN", "starting_structure": "a calculated one from the Alexandria database"}, "values": {"plasma_frequency_eV": 2.81, "rms_fermi_velocity_1e5_m_per_s": 2.82, "resistivity_times_mean_free_path_1e-16_ohm_m2": 18.8, "lowest_plasma_frequency_eV": 2.02, "highest_plasma_frequency_eV": 3.36, "resistivity_times_mean_free_path_along_best_axis_1e-16_ohm_m2": 14.2, "resistivity_times_mean_free_path_along_worst_axis_1e-16_ohm_m2": 32.4}, "ground_state": {"method": "r²SCAN", "program": "dft", "energy_above_hull_meV_per_atom": 58, "magnetic_order": "none"}, "notes_on_the_results": {"notes": ["The plasma frequency is 3.36 eV along b, 2.87 at 15° from the normal to the ab plane and 2.02 at 15° from a, with a root mean square of 2.81. On their own k-mesh, these sums have 0.75 states per eV and atom at the Fermi level.", "The resistivity times λ is 14.2 × 10⁻¹⁶ Ω m² along b, 17.3 at 14° from the normal to the ab plane and 32.4 at 14° from a, with a harmonic mean of 18.8."]}, "run_times": {"this_property": ["r²SCAN single point with band energies, 5 runs (7 atoms, 300 k-points): from 7 s (bands at 320 k-points) to 18 s (bands at 1,130 k-points) on 16 vCPUs (AMD EPYC), summing to 53 s.", "BoltzTraP2, band interpolation and Boltzmann transport, 3 runs (7 atoms, 6 bands): from 4 s (148 irreducible k-points) to 10 s (1,130 irreducible k-points) on 4 vCPUs (AMD EPYC), summing to 18 s.", "Together these used 15 vCPU-minutes."]}}